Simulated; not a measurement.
{"formula": "AlRhNpO6", "space_group": "P4_2nm", "property": "Mössbauer parameters", "of": {"nucleus": "237Np"}, "method": {"name": "r²SCAN", "program": "dft", "known_error": "In our tests its isomer shifts missed 6 measured ones by 6 mm/s on average, of a range of 92."}, "notes": ["The parameters are for atoms at rest. They are calculated with harder PAW data than usual. Velocities are for the γ ray of 59.54 keV. They are calculated without the U, on the structure and in the magnetic order that r²SCAN+U gave. The coupling is eQVzz, for the ground level's tabulated quadrupole moment Q of +3886 mb (Stone, IAEA, INDC(NDS)-0833, 2021).", "The isomer shift is against NpAl₂, from the density at the nucleus by a straight line that is fitted to the measured shifts of 6 sites. So few sites, of which only one is in a metal, make the known error itself unsure. The one of Np(VI) was missed by 16 mm/s when it was left out of the fit. We haven't compared this nucleus's calculated couplings with measured ones.", "Spin–orbit coupling is left out, which can move the gradients at and beside Np. In our tests it moved some heavy elements' by next to nothing, and Bi's in Bi₂Se₃ by over half.", "The gradients are those of the magnetic state, whose order, uneven filling of the orbitals or slight distortion can give a site a gradient or an asymmetry that the structure's symmetry forbids.", "The line was fitted to shifts from −57 to +35 mm/s, so one outside that range may be further off.", "The remaining notes are on the crystal's structure and ground state.", "The ground state's moments on neptunium are the spins alone, without the orbital moments that spin–orbit coupling brings. The real moments on neptunium, and their order, may be quite different, or they may vanish.", "r²SCAN+U can choose the wrong magnetic order, or give one to a crystal that really has none."], "caution": "The crystal's structure or ground state is in some doubt; see the notes after the results.", "values": {"sites": {"Np": {"isomer_shift_mm_per_s": -58, "quadrupole_coupling_mm_per_s": null}}}, "structure": {"cell": {"a": 4.672, "c": 9.162}, "sites": [["Al", "2a", 0, 0, 0], ["Rh", "2a", 0, 0, 0.3336], ["Np", "2a", 0, 0, 0.6641], ["O", "4c", 0.1837, 0.1837, 0.158], ["O", "4c", 0.1932, 0.1932, 0.8424], ["O", "4c", 0.2084, 0.2084, 0.4967]], "relaxed_in": "r²SCAN+U (U = 1 eV on Np)", "starting_structure": "a calculated one from the Alexandria database"}, "ground_state": {"method": "r²SCAN+U", "program": "dft", "energy_above_hull_meV_per_atom": 69, "magnetic_order": "antiferromagnetic"}, "notes_on_the_results": {"notes": ["At Np the calculation gives a quadrupole coupling eQVzz of +72.06 mm/s, from Vzz = +36.8 at right angles to c and η = 0.44, with Vzz in 10²¹ V/m².", "No quadrupole coupling is given as a value, since the f shell may be partly filled, and this calculation can't be relied on for which of its orbitals are filled.", "No hyperfine field is given, since at Np it usually comes mostly from the 5f electrons' orbital moment, which needs spin–orbit coupling.", "The remaining notes are on the crystal's structure and ground state.", "The electrons with a U may settle in several states, and this is the lowest that a search found in this cell."]}, "run_times": {"this_property": ["r²SCAN single point, 2 runs (36 atoms, spin-polarised): 65 s (24 k-points) and 79 s (90 k-points) on 16 vCPUs.", "r²SCAN single point with electric field gradients (36 atoms, 90 k-points, spin-polarised, 800 eV cutoff): 3.4 min on 16 vCPUs (AMD EPYC).", "Together these used 93 vCPU-minutes."]}}